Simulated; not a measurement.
{"formula": "MgGa2P2", "space_group": "P6_3/mmc", "property": "electric field gradients and quadrupole couplings", "method": {"name": "r²SCAN", "program": "dft", "known_error": "In our tests on 74 crystals, 83 quadrupole couplings of various elements lay typically 10% from the measured ones, and within 25% four times in five, though small ones can be far off."}, "notes": ["The gradients are for atoms at rest. Vzz is the tensor's principal value of largest size. A coupling is the size of eQVzz/h, for the isotope's tabulated quadrupole moment Q (Stone, IAEA, INDC(NDS)-0833, 2021)."], "caution": "Some of these results are doubtful; see the notes after them.", "values": {"sites": {"Mg": {"Vzz_1e21_V_per_m2": 0.15, "asymmetry": 0.0, "isotope": "25Mg", "quadrupole_coupling_size_MHz": 0.705, "highest_NQR_line_MHz": 0.212}, "Ga": {"Vzz_1e21_V_per_m2": -6.27, "asymmetry": 0.0, "Vzz_axis": "along c (towards a neighbouring Ga)", "isotope": "69Ga", "quadrupole_coupling_size_MHz": 25.9, "highest_NQR_line_MHz": 13.0}, "P": {"Vzz_1e21_V_per_m2": -1.35, "asymmetry": 0.0}}}, "structure": {"cell": {"a": 3.736, "c": 15.901}, "sites": [["Mg", "2a", 0, 0, 0], ["Ga", "4f", "1/3", "2/3", 0.173], ["P", "4f", "1/3", "2/3", 0.6063]], "relaxed_in": "r²SCAN", "starting_structure": "a guess, made by putting other elements into another crystal's structure, and relaxing or resizing it with learned potentials"}, "ground_state": {"method": "r²SCAN", "program": "dft", "energy_above_hull_meV_per_atom": 73, "magnetic_order": "none"}, "notes_on_the_results": {"notes": ["By Löwdin's projections, Ga's p orbital along the axis of Vzz holds 0.79 electrons, and the two across it 0.55 each on average. These counts move charge from anions to cations, so they compare only between sites with like neighbours, and to about 0.03 electron. In our tests such counts followed large changes of a gradient, but not always those of about 10%.", "At Mg and P, a coarser mesh of k-points may change the gradient by up to a quarter, or by 0.04 × 10²¹ V/m² where it is small."]}, "run_times": {"this_property": ["r²SCAN single point with electric field gradients (10 atoms, 2,904 k-points): 10 s on 16 vCPUs (AMD EPYC).", "r²SCAN single point with electric field gradients (10 atoms, 1,156 k-points): 18 s on 4 vCPUs (AMD EPYC).", "r²SCAN single point (10 atoms, 676 k-points): 19 s on 4 vCPUs (AMD EPYC).", "Together these used 5.1 vCPU-minutes."]}}